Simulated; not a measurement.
{"material": "amorphous B₄₅N₄₅C₁₀ at 1.925 g/cm³", "nominal_atomic_percent": {"B": 45.0, "C": 10.0, "N": 45.0}, "how_its_cells_were_made": "Learned potentials (NEPs) cooled 6 melts of about 100 atoms (starting temperature 4100 to 4700 K) at 9.1 to 38 K/ps, at the stated density. Of several coolings of each, the amorphous one of lowest energy was annealed by the learned potential PET-MAD. The amorphous ones were 6 from NEP89. VASP, in r²SCAN+rVV10 without spin, then relaxed each glass's atoms at 0 K. Springs hindered gas molecules from forming while it was hot. The density is an input. So fast a quench leaves far more dangling bonds than a real film has, and the composition may really crystallise or unmix.", "cell": "Number 2 of 6. One cell's values scatter about the glass's.", "atoms_in_the_cell": {"B": 45, "C": 10, "N": 45}, "structure": {"method": "A learned potential's quench, last relaxed in r²SCAN+rVV10 by our DFT code.", "cubic_cell_side_angstrom": 10.218, "positions_angstrom": {"B": [[7.43, 9.06, 0.2], [5.5, 4.54, 9.97], [6.69, 9.72, 5.14], [9.64, 3.32, 9.96], [0.8, 9.68, 4.91], [4.0, 0.7, 2.43], [2.19, 9.35, 3.1], [1.76, 9.33, 9.01], [2.05, 0.38, 0.93], [8.85, 5.71, 9.69], [8.75, 0.02, 3.95], [2.08, 5.64, 7.19], [0.78, 3.51, 3.2], [0.94, 2.59, 0.97], [7.89, 5.65, 2.14], [7.01, 7.88, 6.58], [4.58, 10.08, 4.07], [8.99, 7.49, 1.25], [1.94, 0.44, 6.88], [7.8, 6.46, 4.71], [7.67, 3.29, 3.16], [1.34, 1.95, 4.99], [1.65, 7.25, 3.85], [8.83, 9.68, 6.23], [3.83, 7.03, 2.64], [7.34, 3.1, 1.15], [1.22, 8.27, 1.01], [2.15, 6.96, 9.21], [0.34, 4.91, 1.18], [4.93, 2.71, 10.1], [2.05, 2.99, 7.11], [5.78, 8.57, 8.49], [4.35, 6.44, 0.26], [8.61, 10.02, 1.56], [1.64, 1.55, 9.01], [6.95, 6.68, 9.74], [2.41, 8.08, 7.11], [4.75, 8.5, 6.16], [7.97, 5.65, 7.23], [3.18, 4.69, 9.13], [0.28, 1.23, 2.69], [6.61, 1.09, 3.13], [3.16, 6.75, 5.27], [1.85, 4.48, 5.12], [8.36, 1.32, 9.85]], "C": [[8.94, 0.75, 8.47], [0.45, 6.11, 2.07], [0.92, 5.97, 3.35], [10.14, 4.84, 9.85], [8.15, 3.9, 5.64], [1.94, 4.32, 8.01], [4.7, 0.3, 9.48], [4.4, 1.27, 0.09], [0.92, 2.79, 9.63], [1.0, 4.11, 9.08]], "N": [[3.5, 0.94, 1.16], [7.84, 6.34, 3.43], [1.93, 6.89, 7.78], [8.18, 6.33, 0.74], [7.23, 2.17, 2.43], [0.65, 3.69, 1.8], [8.37, 4.33, 6.78], [1.82, 9.31, 1.73], [0.16, 7.39, 1.56], [7.91, 3.38, 4.59], [7.36, 0.27, 4.12], [1.37, 8.63, 4.11], [3.19, 6.91, 3.82], [6.74, 8.21, 9.52], [9.38, 0.34, 2.68], [6.13, 3.37, 0.31], [2.46, 5.61, 5.8], [8.49, 2.63, 0.11], [7.66, 6.64, 6.13], [5.7, 7.95, 7.19], [4.8, 9.65, 8.63], [7.52, 9.17, 6.2], [4.27, 7.18, 1.44], [4.25, 3.86, 9.47], [7.79, 0.28, 0.36], [3.12, 6.0, 9.73], [3.44, 7.9, 6.11], [1.74, 0.32, 9.69], [1.52, 0.6, 5.52], [0.64, 2.2, 3.77], [1.06, 1.34, 1.52], [1.94, 9.35, 7.56], [1.12, 4.71, 3.92], [1.88, 3.14, 5.69], [1.62, 8.12, 9.83], [5.27, 9.39, 5.14], [5.25, 0.76, 3.14], [5.66, 5.94, 9.96], [3.27, 10.17, 3.46], [7.79, 4.26, 2.11], [9.19, 0.07, 7.56], [9.56, 9.78, 5.05], [2.04, 1.67, 7.65], [7.93, 6.01, 8.65], [8.25, 8.66, 1.34]]}}, "density": {"method": "It's an input.", "g_per_cm3": 1.93}, "pressure": {"method": "The static pressure at that density, in r²SCAN+rVV10 by our DFT code.", "known_error": "It was within 1.5 GPa of VASP's in 19 films. It depends on the quench, and isn't a prediction of a deposited film's stress.", "gpa": 1.8}, "thermal_conductivity": {"method": "Calculated by the harmonic theory of Allen and Feldman, in r²SCAN+rVV10 without spin, by our plane-wave PAW DFT code. That relaxed the cell's atoms again at its volume, to 0.003 eV/Å, and found its force constants by perturbation theory, at 500 eV and the k-point (¼, ¼, ¼). They were interpolated to 4×4×4 wavevectors, with the long-ranged forces of the Born charges. A mode's diffusivity sums its couplings to the others by the heat flux, and we gave that sum's delta function a Gaussian's standard deviation of 2.3 meV, which is four spacings of the lower half of the modes. The modes have Bose–Einstein statistics, and the structure is frozen at every temperature. Anharmonicity, the long free paths of sound waves, any electrons' heat and a film's interfaces are left out.", "known_error": "It failed its check, and can read far too low. For 17 films of silicon nitride, silicon and carbon at room temperature, it gave a median 0.7 of the measured value, and 0.4 to 1.0 for eight in ten. It told them apart no better than one constant does. Hydrogenated silicon came out at a third of the measured value, and a bulk diamond-like carbon at under a tenth. Three carbon films read 0.8 to 1.5 at room temperature, and 0.4 to 0.9 at 100 K.", "at_300_k_w_per_m_k": 1.31, "along_x_y_and_z_at_300_k_w_per_m_k": [0.835, 1.49, 1.62], "by_temperature_w_per_m_k": {"100 K": 0.376, "150 K": 0.631, "200 K": 0.884, "250 K": 1.11, "300 K": 1.31, "400 K": 1.62, "500 K": 1.84, "600 K": 1.99}}, "dielectric_response": {"method": "Perturbation theory in r²SCAN+rVV10 by our DFT code, on a shifted 2×2×2 mesh, with the ions' part from the harmonic modes at Γ. One soft mode can dominate that part in a cell.", "known_error": "These weren't checked against measurements, and defect levels in a quenched cell's gap can inflate them. In 16 cells the electronic constant was a median 7% above that of a method in VASP, and the static one 11%.", "electronic_dielectric_constant": 3.98, "static_dielectric_constant": 5.73, "mean_born_charges_e": {"B": 2.09, "C": -0.03, "N": -2.09}}, "run_times": ["r²SCAN+rVV10 relaxation, perturbation theory with a field and Allen–Feldman sums in our DFT code (100 atoms): 499 s on 16 vCPUs (AMD EPYC)."]}